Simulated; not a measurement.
{"formula": "MnB2", "space_group": "P6/mmm", "property": "surface energy and work function", "of": {"face": "(0 0 0 1)", "termination": "half a plane of Mn, with 2 B at 1.51 Å beneath it as cut"}, "method": {"name": "r²SCAN on a slab", "program": "dft", "known_error": "In our r²SCAN tests on four faces of Fe and Ni, work functions were 0.25 to 1.0 eV too low, and Fe's mean surface energy matched measurement; other magnets' are untested."}, "notes": ["The slab was started in the crystal's magnetic order, and no other was tried at the face.", "The surface stress is rough: in our test on one face of a metal, it went from 0.8 to 1.9 N/m with the mesh and the thickness.", "The moments are sizes, for each element's outermost atoms, however deep those lie. Each is within a sphere whose radius is about 0.4 of its atom's shortest bond, so a change in that bond at the face changes the value by that alone.", "The cut leaves half of one plane on each side, and a face that ends in a whole plane can have very different values.", "The slab is bare and stoichiometric. A learned potential (PET-OMat) chose its cut and starting positions, from which r²SCAN relaxed it. A reconstruction may have been missed, and no other thickness was tried.", "The remaining notes are on the crystal's structure and ground state.", "r²SCAN can give a metal moments that are too large, or that the real one lacks, and can choose the wrong order."], "structure": {"cell": {"a": 3.005, "c": 3.021}, "sites": [["Mn", "1a", 0, 0, 0], ["B", "2d", "1/3", "2/3", 0.5]], "relaxed_in": "r²SCAN", "starting_structure": "a measured one from the Crystallography Open Database", "slab": {"atoms": 24, "thickness_A": 12.1, "surface_cell": {"a": 3.01, "b": 5.2, "gamma": 90.0}}}, "values": {"surface_energy_J_per_m2": 2.09, "work_function_eV": 3.56, "tensile_surface_stress_averaged_over_directions_N_per_m": -0.4, "outer_atoms_move_out_from_slab_middle_A": {"Mn": -0.28}, "moment_within_spheres_of_topmost_atoms_μB": {"Mn": 3.28}, "their_moment_within_spheres_in_the_crystal_μB": {"Mn": 2.9}}, "measured": ["Measured on MnB2 (P6/mmm): work function 4.14 eV (thermionic emission).", "Measured on MnB2 (P6/mmm): work function 4.13 eV (298 K)."], "ground_state": {"method": "r²SCAN", "program": "dft", "energy_above_hull_meV_per_atom": 3, "magnetic_order": "antiferromagnetic"}, "notes_on_the_results": {"notes": ["The cut breaks 76.7 Mn–B (2.30 Å) and 38.4 Mn–Mn (3.01 to 3.02 Å) bonds per nm², for the two new faces together.", "Another cut of this face gives 2.57 J/m², as the mean of its two sides."]}, "run_times": {"this_property": ["The learned potential PET-OMat, first guess at the structure, which DFT may not use (6 atoms): 10 s on 4 vCPUs (AMD EPYC).", "The learned potential PET-OMat, screening and relaxations of candidate slabs, 3 runs (at most 96 atoms): from 29 s (1 face) to 2.3 min (12 faces) on 16 vCPUs (AMD EPYC), summing to 3.6 min.", "r²SCAN relaxation in a fixed cell, 4 runs (spin-polarised, cell with vacuum, 5 steps): from 51 s (12 atoms, 144 k-points) to 2.5 min (24 atoms, 72 k-points) on 16 vCPUs, summing to 6.5 min.", "r²SCAN single point, 4 runs (spin-polarised): from 46 s (12 atoms, 2,178 k-points) to 1.7 min (24 atoms, 198 k-points, cell with vacuum) on 16 vCPUs, summing to 5.1 min.", "r²SCAN single point, 4 runs (spin-polarised): from 19 s (6 atoms, 3,564 k-points) to 85 s (6 atoms, 4,050 k-points) on 4 vCPUs (AMD EPYC), summing to 3.8 min.", "Together these used 4.3 vCPU-hours.", "These runs were for 4 cuts of its faces together."]}}